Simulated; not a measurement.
{"formula": "LuTaO4", "space_group": "P2/c", "property": "point defect", "of": {"defect": "W on Ta's site"}, "method": {"name": "HSE06 supercell at one k-point, with the atoms held where r²SCAN left them after a search in PBEsol, and corrected for its size", "program": "VASP 6.6.1, with our DFT code for the band gap and the permittivities, and pydefect 0.10.1 for the correction", "known_error": "Twenty donors' levels were 0.13 eV from measured ones on average, but the eight deeper than 0.1 eV were 0.3 off and the worst 1.2."}, "notes": ["Charges from +1 to −1 were calculated, in a supercell of 96 atoms whose images lie 10.9 Å apart. There, at one mean-value k-point, away from Γ, VASP relaxed nine defect structures with PBEsol, and then, with r²SCAN, the best at each charge that the defect held. A relaxation stops, often at its first step in the second functional, once it is predicted to gain under 4 meV more in the first or 8 meV in the second, and that gain is counted. One that runs out of steps may have up to 50 meV left. The size correction (after Kumagai and Oba) uses a static permittivity of 14 to 26 by axis.", "Where W has a partly filled d or f shell, its levels are less sure, since its structures and spins are r²SCAN's, and a hybrid too can misplace such a shell.", "Each charge's spin was chosen in PBEsol, at a k-point that splits degenerate levels, so a higher one may be the true one. Only the nearest neighbours are listed, so longer bonds may be left out.", "In such a compound of Ta, HSE06's gap may be too wide as well as too narrow, and the levels' depths err with it.", "The remaining notes are on the crystal's structure and ground state.", "In a wide-gap oxide of Ti, V, Nb, Ta, Mo or W, the gap in r²SCAN is typically 0 to 15% below the measured edge of absorption, by our tests.", "With spin–orbit coupling a gap in r²SCAN is usually too narrow, so it needn't be nearer the real one than the gap without."], "structure": {"cell": {"a": 5.054, "b": 5.426, "c": 5.232, "beta": 96.04}, "sites": [["Lu", "2e", 0, 0.231, 0.25], ["Ta", "2f", 0.5, 0.6968, 0.25], ["O", "4g", 0.2476, 0.0832, 0.595], ["O", "4g", 0.2669, 0.4328, -0.001]], "relaxed_in": "r²SCAN", "starting_structure": "a calculated one from the Materials Project"}, "values": {"host_band_gap_eV": 5.75, "stable_charges": [1, 0, -1], "transition_levels": [{"charges": "+1/0", "above_valence_band_eV": 3.72, "below_conduction_band_eV": 2.04}, {"charges": "0/-1", "above_valence_band_eV": 4.65, "below_conduction_band_eV": 1.1}]}, "ground_state": {"method": "r²SCAN", "program": "our DFT code", "energy_above_hull_meV_per_atom": 0, "magnetic_order": "none"}, "notes_on_the_results": {"notes": ["VASP then ran HSE06 on three of the defect's structures and on the perfect cell, with the atoms held. Those are the states that were stable in r²SCAN or might become so, and the hybrid hasn't tested any other charge. The valence-band top is the perfect cell's highest level, moved by r²SCAN's step from its k-point to the true top, and the gap of 5.8 eV is HSE06's by our DFT code. These values leave out spin–orbit coupling, which narrows the ground state's gap by 0.10 eV.", "As the Fermi level rises through the gap, the defect's charge goes from +1 to 0, then −1. (+1/0) lies 3.72 eV above the valence-band top and 2.04 eV below the conduction-band bottom. (0/−1) lies 4.65 eV above the valence-band top and 1.10 eV below the conduction-band bottom.", "Counting from the valence-band top, the study from r²SCAN's energies, in the same gap, has (+1/0) at 3.86 eV; (0/−1) at 4.72 eV.", "At a charge of +1, it has 6 O at 1.80 to 2.14 Å, where Ta had 6 O at 1.87 to 2.20 Å. At a charge of 0, with one unpaired electron and 87% of the atoms' spin on one W, it has 6 O at 1.86 to 2.19 Å, where Ta had 6 O at 1.87 to 2.20 Å. At a charge of −1, with two unpaired electrons and 88% of the atoms' spin on one W, it has 6 O at 1.95 to 2.23 Å, where Ta had 6 O at 1.87 to 2.20 Å."]}, "run_times": {"this_property": ["Our DFT code, r²SCAN single point (12 atoms, 72 k-points): 11 s on 4 vCPUs (Intel Xeon).", "Our DFT code, HSE06 single point with band energies (12 atoms, 40 k-points, bands at 5 k-points): 46 s on 16 vCPUs (AMD EPYC).", "Our DFT code, r²SCAN single point with band energies (12 atoms, 126 k-points, bands at 4 k-points): 14 s on 4 vCPUs (Intel Xeon Platinum 8259CL).", "Our DFT code, r²SCAN DFPT Γ-point phonons, permittivity and Born charges with their ground state (12 atoms, 72 k-points, further k-points of its own for the field's response): 4 s on one H100 GPU.", "pydefect, finite-size charge corrections, 11 runs: 2 to 4 s each on 4 vCPUs, summing to 31 s.", "Its runs, timed or not, include those on the perfect crystal, and the semilocal search for the defect's structures."]}}